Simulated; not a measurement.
{"formula": "CdZn4Se5", "space_group": "I-4m2", "property": "refractive index and optical absorption", "method": {"name": "r²SCAN by independent particles, moved to HSE06's gap, without excitons, local fields, phonons or spin–orbit coupling", "program": "dft", "known_error": "In our tests on 54 crystals with direct gaps over 1.2 eV, it missed the refractive index measured below the gap by 3% on average, while Abbe numbers were about a quarter too high, and absorption near the edge was often only half the measured."}, "notes": ["The onsets share the error of HSE06's gap. In our tests on 150 semiconductors to which it gave 1 to 4 eV, HSE06 missed the measured gap by 0.3 eV on average, and was up to about 1 eV too narrow in ionic ones.", "The remaining notes are on the crystal's structure and ground state.", "The gap in r²SCAN is typically 20 to 30% too narrow, by our tests."], "caution": "Some of these results are doubtful; see the notes after them.", "values": {"refractive_index_at_long_wavelengths": 2.47, "electronic_permittivity": 6.12, "refractive_index_at_589_nm": 2.74, "refractive_index_at_589_nm_by_polarisation": {"across c": 2.75, "along c": 2.71}, "birefringence_at_long_wavelengths": 0.01, "birefringence_at_589_nm": 0.033, "abbe_number": null, "onset_of_direct_absorption_at_1_per_μm_eV": 2.16, "onset_above_band_gap_eV": 0.05, "onset_of_direct_absorption_at_10_per_μm_eV": 3.46, "direct_absorption_at_589_nm_per_μm": 0, "efficiency_of_an_ideal_solar_cell_0.5_μm_thick_by_direct_absorption_percent": 18.7}, "structure": {"cell": {"a": 4.058, "c": 28.981}, "sites": [["Cd", "2a", 0, 0, 0], ["Zn", "4e", 0, 0, 0.2019], ["Zn", "4e", 0, 0, 0.3944], ["Se", "2c", 0, 0.5, 0.25], ["Se", "4f", 0, 0.5, 0.0578], ["Se", "4f", 0, 0.5, 0.6538]], "relaxed_in": "r²SCAN", "starting_structure": "a calculated one from the Materials Project"}, "ground_state": {"method": "r²SCAN", "program": "dft", "energy_above_hull_meV_per_atom": 9, "magnetic_order": "none"}, "notes_on_the_results": {"notes": ["Every transition is moved up by 0.52 eV, which makes the least direct gap 2.11 eV, as in HSE06. That is also its band gap.", "The transition across r²SCAN's least direct gap, at Γ, is allowed: its Kane energy 2|p|²/m is 7.8 eV, as a mean over polarisations (12 across c and 0.00 along c). That is summed over the 2 transitions within about 0.03 eV of the lowest. Another strong transition lies only 0.08 eV higher, and isn't counted.", "The polarisations' onsets lie close together: their spread, from where one reaches 1 per μm to where all do, is 0.08 eV.", "Up to 9 eV, the mean ε₂, smoothed, has peaks of 15 at 6.3 eV and 7.9 at 8.1 eV.", "The mean index rises by 0.1306 from 656 to 486 nm, for an Abbe number of 13.3, which doesn't count, since the crystal absorbs at or near those wavelengths.", "Sunlight (AM1.5G) offers 12.2 mA/cm² above the band gap of 2.11 eV, of which a film 500 nm thick on a mirror, with no reflection at its front, absorbs 11.2. With only the radiative loss of a perfect absorber with that gap, a film's efficiency would be 18.7%.", "Spin–orbit coupling, which is left out, narrows the least direct gap by 0.13 eV, and may move the onsets by as much. The absorption at 589 nm could then be much stronger.", "The remaining notes are on the crystal's structure and ground state.", "Learned potentials relaxed some other structures of this formula and put them higher, and DFT didn't calculate them, so one may still be lower."]}, "run_times": {"this_property": ["HSE06 single point with band energies (10 atoms, 49 k-points, bands at 1 k-point): 45 s on 16 vCPUs (AMD EPYC).", "r²SCAN single point with independent-particle optics, 2 runs (10 atoms, 81 k-points): 18 s (1 k-point for the optics, 18 empty bands) and 8.8 min (45 empty bands) on 4 vCPUs.", "Together these used 48 vCPU-minutes."]}}